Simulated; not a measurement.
{"fragment": "SiH3SiH2", "formula": "Si2H5", "covered_by": "Br*, 12 in the cell, or 7.9 a nm²", "face": "TaSi₂(10-12)", "about": "Part of a network of reactions for the thermal atomic layer deposition of TaSi2 on itself. The slab was cut from the crystal at rev-vdW-DF2's lattice (a = 4.800, c = 6.586 Å), and is 7.6 Å thick, with its lowest 52% of atoms held and Si outermost. In rev-vdW-DF2 it had the lowest surface energy of 24 endings of 6 low-index faces that aren't polar, each in its smallest cell, at chemical potentials midway between those of the film's equilibria with its two neighbouring solids. In rev-vdW-DF2's tests of this slab with Cl, CO and an adatom, a finer k-mesh than the energies' moved an energy of adsorption by up to 0.009 eV (0.6%), a wider cell (where the site was the same) by 0.01 eV (0.7%), and more held layers by 0.06 eV (3.8%), where the percentages are of those energies' mean size.", "method": "Plane-wave PAW DFT in our DFT code. rev-vdW-DF2 made the structures and vibrations, from starts that learned potentials proposed, and r²SCAN+rVV10, optB88-vdW and RPBE are single points on those structures. optB88-vdW is close kin to rev-vdW-DF2, so their agreement shows little. RPBE has no dispersion, so it binds large fragments too weakly, to the slab and to each other. A star marks what is adsorbed. Energies are electronic, with no zero-point energy unless they say so. PET-MAD ran with D3 dispersion. The slab is Ta27Si60, with its lowest 45 atoms held, in a cell of 1.53 nm² by 25 Å, with a dipole correction. Its k-mesh is 2×2 shifted for structures and 3×3 shifted for energies, which are extrapolated from a Gaussian smearing of 0.2 eV. Each energy had a search for lower electronic states. rev-vdW-DF2's also tested for a magnet, and the other methods have spin only where it found one. In a bond or a structure the slab's atoms are marked (s) and the layer's (l), and z is from the slab's highest atom under the layer alone. Atoms count as bonded within 1.22 times the sum of their covalent radii plus 0.1 Å, and hollows of different stacking aren't told apart. Wavenumbers are with the slab held still, so by the reduced mass the stretch of a bond to one of its atoms is too low, by up to about half where that atom is much the lighter. The layer is held still too, so the stretch of a heavy atom's bond to one of its light atoms can be several times too low. The layer's copies are spectators, and whatever the equation names is added to them. Every structure has that same count, which stay whole on the slab but are arranged anew, and its energy is taken against the layer alone, as its own search arranged it, which needn't be the lowest way. What is added can squeeze the spectators into the rest of a small cell, which can cost more than on a wide face at this coverage. Only a metal atom that is added, bare or in a complex, may bond to spectators, and not if one of its ligands is their like. Any other bond to one counts as another species, and so as another step. Whether such a layer would form, or last at a process's temperature, isn't tested here.", "the_layer_alone_in_rev-vdW-DF2": {"copies_by_their_bonds": {"Br to 1 Si and 1 Ta": 6, "Br to 1 Si": 5, "Br to 1 Ta": 1}, "it_rebuilds_the_face": "It moves atoms of the slab by up to about 1.4 Å."}, "known_errors": ["Against 9 binding energies of H, O and small molecules on Ru, Rh and Ir, derived from measurements, the mean absolute error was 0.33 eV (29% of the mean size) in rev-vdW-DF2, 0.49 (43%) in r²SCAN+rVV10, 0.33 (29%) in optB88-vdW and 0.29 (25%) in RPBE. In rev-vdW-DF2, all of them were too strong. RPBE's error is mostly that of NH₃ and two alkanes, which it binds too weakly or not at all. In rev-vdW-DF2, 7 differences between them of over 0.2 eV (0.61 on average) were 25% off, and 100% had the right sign. So rev-vdW-DF2 missed our pass mark (0.2 eV and 25%, with differences under 50% off and 85% right in sign). Trends between faces are barely tested. No measured case had a halogen, a precursor or a large ligand, or was on Mo or a compound.", "That check is of clean faces. Among spectators only two values were checked, water's binding among O on Ru and CO's barrier to burning among O on Rh (with 0.44 of a layer, against the measured 0.5), and the mean absolute error was 0.18 eV (20% of the mean size) in rev-vdW-DF2, 0.33 (37%) in r²SCAN+rVV10, 0.18 (21%) in optB88-vdW and 0.27 (30%) in RPBE. These are too few for a pass.", "A lower arrangement may exist. A fragment that is no step's reactant has seldom had such a start.", "Of 161 random states and tops on covered faces, a search twice as long from another seed found one lower by over 0.1 eV for 29 (18%), by 1.12 eV at most, and only a higher one for 25. It found one for 1 of the 2 that had none.", "In 14 random cases with no spin in the narrower cells, VASP's r²SCAN+rVV10 gave the saddles' heights over their two ends within 0.008 eV of this program's on average (1.0% of their mean size), and 0.04 eV at worst."], "search": "The learned potential PET-MAD relaxed 118 starts, and then 96 changes to the lowest. One more had DFT's state on the clean face, held while the spectators settled. Some were set aside, as a spectator rose out of contact with the slab (26 starts); it bonded to a spectator (15 starts); one of the slab's atoms left its site (14 starts); it broke up (6 starts). Another learned potential relaxed the lowest again. DFT relaxed 4 of the proposed structures.", "reaction": "2 SiH4(g) → SiH3SiH2* + 1.5 H2(g)", "its_energy_eV": {"covered": {"r²SCAN+rVV10": 0.66, "optB88-vdW": 0.58, "RPBE": 1.71, "signs": "agree"}, "clean": {"rev-vdW-DF2": -1.4, "r²SCAN+rVV10": -1.56, "optB88-vdW": -1.0, "RPBE": -0.46}}, "rise_from_the_clean_face_eV": {"r²SCAN+rVV10": 2.23, "optB88-vdW": 1.58, "RPBE": 2.17, "signs": "agree"}, "in_rev-vdW-DF2": {"bonded": "Si to 1 Si", "bonded_on_the_clean_face": "Si to 2 Si and 1 Ta; H to 1 Ta (×3); Si to 2 Si and 2 Ta", "bonds_to_the_slab_Å": {"Si1–Si(s)": [2.43]}, "own_bonds_Å": {"Si1–H2": 1.5, "Si1–H3": 1.5, "Si1–Si4": 2.35, "Si4–H5": 1.49, "Si4–H6": 1.49, "Si4–H7": 1.5}, "bader_charge_e": 0.14, "bader_charges_e": {"Si1": 1.35, "H2": -0.64, "H3": -0.63, "Si4": 2.0, "H5": -0.65, "H6": -0.64, "H7": -0.65}, "work_function_eV": {"the_layer_alone": 5.26, "with_it": 5.28}, "wavenumbers_cm-1": "72 96 116 150 226 248 422 435 486 500 626 718 837 906 913 917 2121 2129 2134 2157 2191", "to_the_nearest_spectators_Å": ["H5–Br(l) 2.98", "Si1–Br(l) 3.14", "H2–Br(l) 3.16"], "structure_Å": "Si1 0.00 0.00 2.37; H2 -1.18 -0.87 2.64; H3 -0.32 1.33 2.96; Si4 1.75 -1.10 3.48; H5 2.71 -1.73 2.54; H6 2.49 -0.17 4.39; H7 1.12 -2.18 4.30; Si(s) 0.05 0.22 -0.05; Br(l) 3.10 -3.81 0.44; Br(l) 2.53 1.75 1.73; Br(l) -3.26 -3.20 2.15"}, "doubts": ["Some of these results are doubtful; see the notes after them."], "notes_on_the_results": {"doubts": ["SiH3SiH2*, with the layer, moves an atom of the slab by about 1.19 Å, so it doesn't simply lie on the face as that was cut.", "In rev-vdW-DF2 2 of 4 starts of SiH3SiH2* didn't stay as they were. The lowest of those moved an atom of the surface by 2.0 Å, 0.64 eV below the given state, which may be short-lived."]}, "run_times": ["a search for a fragment's layers with the learned potential PET-MAD (109 atoms): 3,110 s on 16 vCPUs (AMD EPYC).", "anneals by molecular dynamics, and relaxations with a learned potential, and not DFT (99 atoms): 97 s on one shared H100.", "relaxations with a learned potential, and not DFT, 2 runs (99 to 106 atoms): 2 s each on one shared H100.", "rev-vdW-DF2 relaxation of a slab in our DFT code, 9 runs (99 to 106 atoms): 123 to 251 s each on 16 vCPUs (AMD EPYC, Intel Xeon).", "rev-vdW-DF2 single point on a slab in our DFT code, with a search for lower electronic states, 3 runs (99 to 106 atoms): 60 to 817 s each on 16 vCPUs (AMD EPYC, Intel Xeon).", "a search for a fragment's poses with the learned potential PET-MAD (94 atoms): 172 s on 16 vCPUs (AMD EPYC).", "a search for a fragment's poses among spectators with the learned potential PET-MAD (106 atoms): 951 s on 16 vCPUs (Intel Xeon).", "a search for spectators' places around a held fragment with the learned potential PET-MAD (106 atoms): 279 s on 16 vCPUs (AMD EPYC).", "r²SCAN+rVV10 single point on a slab in our DFT code, with a search for lower electronic states, 2 runs (99 to 106 atoms): 193 to 281 s each on 16 vCPUs (AMD EPYC).", "optB88-vdW single point on a slab in our DFT code, with a search for lower electronic states, 2 runs (99 to 106 atoms): 73 to 100 s each on 16 vCPUs (AMD EPYC).", "RPBE single point on a slab in our DFT code, with a search for lower electronic states, 2 runs (99 to 106 atoms): 55 to 75 s each on 16 vCPUs (AMD EPYC).", "rev-vdW-DF2 force constants of an adsorbate by finite differences in our DFT code, 2 runs (106 atoms): 482 to 1,825 s each on 16 vCPUs (Intel Xeon)."]}